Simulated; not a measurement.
{"formula": "RbSnMoF6", "space_group": "Imma", "property": "relaxed structure and formation energy", "method": {"name": "r²SCAN+U (U = 2.7 eV on Mo)", "program": "dft", "known_error": "On oxides and halides with a U in our tests, it missed measured formation enthalpies by 0.03 eV per atom and volumes by 1% on average. Its competing phases and elements may have used any of our builds. Put on one zero, their energies agreed within 0.13 meV per atom in nine of ten, but about one magnetic run in fifty ended in another state."}, "notes": ["A learned potential took the relaxation's first steps, and DFT finished it. No distortion of lower symmetry was looked for, except any that an order of spins or orbitals brings, so the crystal may be unstable against one.", "The values with spin–orbit coupling rest on a further run, with no atom moved and the spins started along c. All the others leave it out.", "The hull is built from a list of measured and predicted phases of these elements, in the same method. Most of those were relaxed by a learned potential and then loosely by DFT, which in a few left the potential's cell as it was.", "The energies of the metals with a U, and of O₂, F₂ and Cl₂, each have a shift that is fitted to measured formation enthalpies.", "In our tests on fluorides of Cr and Co, the method favoured the metal's higher valence by about 0.2 eV per metal atom, which bears on the energy above the hull.", "A label such as F1 counts that element's sites, in the structure's order.", "The formation energy is relative to bcc Rb, grey Sn, Mo's fitted energy and F₂'s fitted energy.", "Our list of phases has no other structure of this formula, so none was compared.", "Its gap is called direct or indirect in the zone of the magnetic cell, which is twice as large as the crystal's primitive cell and folds its bands.", "The gap in r²SCAN+U may be too narrow, but a U on Mo or W can also open a gap in a crystal that is really a metal.", "r²SCAN+U can choose the wrong magnetic order, or give one to a crystal that really has none."], "caution": "Some of these results are doubtful; see the notes after them.", "structure": {"cell": {"a": 7.671, "b": 7.866, "c": 10.808}, "sites": [["Rb", "4e", 0, 0.25, 0.5922], ["Sn", "4a", 0, 0, 0], ["Mo", "4c", 0.25, 0.25, 0.25], ["F", "4e", 0, 0.25, 0.1787], ["F", "4e", 0, 0.25, 0.8862], ["F", "16j", 0.2184, 0.0678, 0.3835]], "relaxed_in": "r²SCAN+U (U = 2.7 eV on Mo)", "before_relaxation": {"source": "a calculated one from the Alexandria database", "space_group": "Imma", "cell": {"a": 7.901, "b": 7.905, "c": 11.068}, "sites": [["Rb", "4e", 0, 0.25, 0.6003], ["Sn", "4a", 0, 0, 0], ["Mo", "4c", 0.25, 0.25, 0.25], ["F", "4e", 0, 0.25, 0.1857], ["F", "4e", 0, 0.25, 0.887], ["F", "16j", 0.2241, 0.0645, 0.383]]}}, "values": {"formation_energy_eV_per_atom": -2.68, "energy_above_hull_meV_per_atom": 74, "band_gap_eV": 2.94, "gap_is_direct": false, "least_direct_gap_eV": 2.98, "density_g_per_cm3": 4.22, "volume_Å3_per_atom": 18.12, "magnetic_order": "antiferromagnetic", "kind_of_order_is_decided_in_this_method": false, "net_moment_μB_per_formula_unit": 0.0, "formation_energy_with_spin_orbit_eV_per_atom": -2.675, "band_gap_with_spin_orbit_eV": 2.91, "dimensions_of_bonding": 3, "is_polar": false, "nearest_neighbours_Å": {"Mo–F": 2.05, "Sn–F": 2.32, "Rb–F": 3.02}, "neighbours": {"Rb": "9 F (4 at 3.02, 4 at 3.15 and 1 at 3.18 Å)", "Sn": "8 F (2 at 2.32, 4 at 2.56 and 2 at 2.76 Å)", "Mo": "6 F (4 at 2.05 and 2 at 2.07 Å) [MoF₆ octahedron, angles 81 to 99°]", "F1": "2 Mo at 2.07 Å (136° apart) and 2 Sn at 2.76 Å", "F2": "2 Sn at 2.32 Å (116° apart) and 1 Rb at 3.18 Å", "F3": "1 Mo at 2.05 Å, 1 Sn at 2.56 Å (Mo–F–Sn 113°) and 2 Rb at 3.02 and 3.15 Å"}, "shortest_distances_of_other_pairs_Å": {"Mo–Mo": 3.84, "Sn–Mo": 3.85, "Sn–Sn": 3.93}, "lowest_mixture_of_other_formulas": [{"formula": "RbSn2F5", "space_group": "P1", "share_of_atoms": 0.444, "formation_energy_eV_per_atom": -2.613, "structure_is_by_analogy": true}, {"formula": "MoF3", "space_group": "R-3c", "share_of_atoms": 0.333, "formation_energy_eV_per_atom": -2.795, "structure_is_from": "the Materials Project"}, {"formula": "Rb2MoF5", "space_group": "Pnma", "share_of_atoms": 0.222, "formation_energy_eV_per_atom": -2.977, "structure_is_from": "Alexandria"}], "energy_above_that_mixture_meV_per_atom": 74}, "notes_on_the_results": {"notes": ["Through its 8 F, Sn shares edges with 2 Sn and 4 Mo. Through its 6 F, Mo shares edges with 4 Sn, and corners with 2 Mo (Mo–F–Mo 136°). That count leaves out Rb.", "The magnetic order is undecided, since the lowest states are too close to rank with confidence.", "The gap depends on the order: in r²SCAN+U and on the same k-points, another state, with a net moment of 3.0 μB per formula unit, has a gap that is 0.22 eV narrower.", "Occupations of the d shells' natural orbitals, out of 1 for each spin, with U = 2.7 eV on Mo: Mo, majority 0.99, 0.98 × 2, 0.25, 0.22 and minority 0.22, 0.19, 0.11, 0.08 × 2."]}, "run_times": {"relaxation_and_ground_state": ["The learned potential PET-MAD, first guess at the structure, which DFT may not use (18 atoms): 13 s on 4 vCPUs (AMD EPYC).", "r²SCAN+U single point, 8 runs (18 atoms): from 15 s (3×3×3 k-mesh, light settings) to 38 s (4×4×4 k-mesh, spin-polarised, light settings) on 4 vCPUs (Intel Xeon), summing to 3.8 min.", "r²SCAN+U single point, 9 runs (spin-polarised): from 15 s (36 atoms, 24 k-points, light settings) to 40 s (36 atoms, 64 k-points) on 16 vCPUs (Intel Xeon), summing to 3.8 min.", "r²SCAN+U relaxation (18 atoms, 3×3×3 k-mesh, spin-polarised, 6 steps): 21 s on 16 vCPUs (Intel Xeon).", "r²SCAN+U single point with band energies, 4 runs (36 atoms, spin-polarised): from 44 s (64 k-points, bands at 16 k-points) to 97 s (64 k-points, bands at 54 k-points) on 16 vCPUs (Intel Xeon), summing to 4.3 min.", "r²SCAN+U+SOC single point with band energies (36 atoms, 12 k-points, bands at 13 k-points): 80 s on 16 vCPUs (Intel Xeon).", "Together these used 2.9 vCPU-hours."]}}